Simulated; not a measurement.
{"formula": "K3Li(SeO3)2", "space_group": "P-3m1", "property": "refractive index and optical absorption", "method": {"name": "r²SCAN by independent particles, moved to HSE06's gap, without excitons, local fields, phonons or spin–orbit coupling", "program": "dft", "known_error": "In our tests on 54 crystals with direct gaps over 1.2 eV, it missed the refractive index measured below the gap by 3% on average, while Abbe numbers were about a quarter too high, and absorption near the edge was often only half the measured."}, "notes": ["Local fields, which are strong in a molecule or a molecular ion, would lower the index most along its bonds, and can halve the birefringence.", "The remaining notes are on the crystal's structure and ground state.", "The gap in r²SCAN is typically 20 to 30% too narrow, by our tests."], "structure": {"cell": {"a": 5.776, "c": 6.894}, "sites": [["K", "1a", 0, 0, 0], ["K", "2d", "1/3", "2/3", 0.3499], ["Li", "1b", 0, 0, 0.5], ["Se", "2d", "1/3", "2/3", 0.8086], ["O", "6i", 0.1798, 0.8202, 0.705]], "relaxed_in": "r²SCAN", "starting_structure": "a calculated one from the Alexandria database"}, "values": {"refractive_index_at_long_wavelengths": 1.68, "electronic_permittivity": 2.83, "refractive_index_at_589_nm": 1.71, "refractive_index_at_589_nm_by_polarisation": {"across c": 1.75, "along c": 1.62}, "birefringence_at_long_wavelengths": 0.115, "birefringence_at_589_nm": 0.124, "abbe_number": 40, "onset_of_direct_absorption_at_1_per_μm_eV": 5.67, "onset_above_band_gap_eV": 0.17, "onset_of_direct_absorption_at_10_per_μm_eV": 5.77, "direct_absorption_at_589_nm_per_μm": 0, "efficiency_of_an_ideal_solar_cell_0.5_μm_thick_by_direct_absorption_percent": 0.0}, "ground_state": {"method": "r²SCAN", "program": "dft", "energy_above_hull_meV_per_atom": 40, "magnetic_order": "none"}, "notes_on_the_results": {"notes": ["Every transition is moved up by 0.97 eV, which makes the least direct gap 5.61 eV, as in HSE06. The band gap in HSE06 is 5.50 eV, and without phonons nothing is absorbed between the two.", "The transition across r²SCAN's least direct gap, at A, is forbidden or nearly so: its Kane energy 2|p|²/m is under 0.01 eV. The first transition at that point whose mean Kane energy is 1 eV or more lies 0.65 eV higher.", "The polarisations' onsets lie close together: their spread, from where one reaches 1 per μm to where all do, is 0.02 eV.", "Up to 13 eV, the mean ε₂, smoothed by 0.1 eV, has peaks of 2.8 at 6.3 eV, 2.8 at 8.3 eV, 4.0 at 10.8 eV and 2.8 at 12.5 eV.", "The onsets share the error of HSE06's gap. In our tests on crystals other than halides to which it gave 4 to 6 eV, HSE06 missed 14 measured band gaps by 0.4 eV on average, nearly always too narrow, and 28 edges of absorption by as much, either way."]}, "run_times": {"this_property": ["HSE06 single point with band energies (12 atoms, 36 k-points, bands at 3 k-points): 23 s on 16 vCPUs (Intel Xeon).", "r²SCAN single point with independent-particle optics (12 atoms, 100 k-points, 90 bands, k·p interpolation between the k-points): 25 s on 4 vCPUs (AMD EPYC).", "r²SCAN single point with independent-particle optics (12 atoms, 100 k-points, 1 k-point for the optics, 26 empty bands): 8 s on 4 vCPUs (AMD EPYC).", "Together these used 8.3 vCPU-minutes."]}}